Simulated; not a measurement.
{"formula": "Ba3LaIrO6", "space_group": "R-3c", "property": "lattice thermal conductivity", "of": {"temperature_K": 600}, "method": {"name": "the phonons' Boltzmann equation with three-phonon, four-phonon and isotope scattering, and wave-like tunnelling between branches, on forces from r²SCAN", "program": "The DFT code, phono3py 4.13 and FourPhonon 1.3, with our own scripts for the force constants", "known_error": "In our test of r²SCAN near 300 K on 7 crystals with such strongly damped phonons, it was typically a factor of 1.4 from the measured value, and mostly too low."}, "notes": ["The crystal is taken as perfectly ordered, and any mixing of its elements on one kind of site, as in a solid solution, would usually lower the conductivity, and greatly if their masses differ widely.", "The conductivity is a mean over directions, for the perfect lattice as it is at 0 K, whether or not that survives to this temperature.", "The force constants were fitted to the forces in 64 randomly displaced supercells, with Born charges found by perturbation theory with r²SCAN.", "The strongest bonds set the cubic forces' share, which says little of a loosely held atom.", "The carriers' medians are weighted by the heat that each mode carries, and that of the free path needn't be the product of the other two. These medians follow whichever modes still carry the heat, so more scattering can raise them.", "Branches are counted from the lowest at each wavevector.", "The phonons' mesh has 375 wavevectors, and a listed mode's share of the heat is that of all its equivalent wavevectors together. The modes nearest Γ also stand for the longer waves that the mesh misses, so their shares, and those of the lowest frequencies, depend on the mesh.", "Tunnelling between branches is in the conductivity, and is left out of the shares of the heat and of the medians.", "Wavevectors q are in the reciprocal axes of the conventional cell.", "The values leave out spin–orbit coupling.", "The remaining notes are on the crystal's structure and ground state.", "In our tests on compounds of Rh, Ir, Pd, Pt or Au with oxygen or a halogen, the gap in r²SCAN was typically 30 to 50% narrower than HSE06's, which may itself be too wide.", "With spin–orbit coupling a gap in r²SCAN is usually too narrow, so it needn't be nearer the real one than the gap without."], "caution": "Some of these results are doubtful; see the notes after them.", "values": {"conductivity_W_per_m_K": 2.2, "conductivity_by_axis_W_per_m_K": {"a": 1.9, "b": 1.9, "c": 2.8}, "isotopically_pure_conductivity_W_per_m_K": 2.2, "conductivity_in_100_nm_grains_W_per_m_K": 1.9, "conductivity_by_axis_within_one_100_nm_grain_W_per_m_K": {"a": 1.6, "b": 1.6, "c": 2.4}, "frequency_below_which_heat_is_carried_in_100_nm_grains_cm-1": {"50%": 62, "90%": 149}, "percent_of_heat_by_the_lowest_three_branches_in_100_nm_grains": 60, "lattice_thermal_diffusivity_mm2_per_s": 0.93, "isochoric_heat_capacity_MJ_per_m3_K": 2.37, "heat_carriers": {"median_free_path_nm": 12, "median_speed_km_per_s": 2.3, "median_lifetime_ps": 4.9, "percent_of_heat_capacity_that_carries_half_the_heat": 1.0}, "frequency_below_which_heat_is_carried_cm-1": {"50%": 56, "90%": 142}, "percent_of_heat_by_frequency_cm-1": {"0 to 25": 16, "25 to 50": 29, "50 to 75": 26, "75 to 100": 10, "100 to 125": 7, "125 to 150": 4, "150 to 175": 1, "175 to 200": 1, "200 to 225": 0, "225 to 250": 1, "over 250": 5}, "percent_of_heat_by_branch": {"1": 19, "2": 22, "3": 25, "4": 5, "5": 3, "6": 1, "7 to 66": 25}, "modes_that_carry_the_most_heat": [{"branch": 3, "at": "q = (1/5, 0, 0)", "equivalent_wavevectors": 6, "frequency_cm-1": 33, "speed_km_per_s": 4.4, "lifetime_ps": 12, "percent_of_heat": 4.8}, {"branch": 3, "at": "q = (0, 0, 1/5)", "equivalent_wavevectors": 2, "frequency_cm-1": 30, "speed_km_per_s": 5.2, "lifetime_ps": 26, "percent_of_heat": 3.5}, {"branch": 1, "at": "q = (1/5, 0, 0)", "equivalent_wavevectors": 6, "frequency_cm-1": 17, "speed_km_per_s": 2.3, "lifetime_ps": 29, "percent_of_heat": 3.1}, {"branch": 2, "at": "q = (1/5, 0, 0)", "equivalent_wavevectors": 6, "frequency_cm-1": 19, "speed_km_per_s": 2.5, "lifetime_ps": 21, "percent_of_heat": 2.7}, {"branch": 3, "at": "q = (1/5, 0, 1/5)", "equivalent_wavevectors": 6, "frequency_cm-1": 44, "speed_km_per_s": 4.6, "lifetime_ps": 8.0, "percent_of_heat": 2.7}, {"branch": 3, "at": "q = (0, 1/5, 1/5)", "equivalent_wavevectors": 6, "frequency_cm-1": 43, "speed_km_per_s": 4.5, "lifetime_ps": 8.0, "percent_of_heat": 2.6}, {"branch": 2, "at": "q = (0, 1/5, 1/5)", "equivalent_wavevectors": 6, "frequency_cm-1": 25, "speed_km_per_s": 2.6, "lifetime_ps": 20, "percent_of_heat": 2.2}, {"branch": 2, "at": "q = (1/5, 0, 1/5)", "equivalent_wavevectors": 6, "frequency_cm-1": 25, "speed_km_per_s": 2.6, "lifetime_ps": 20, "percent_of_heat": 2.2}], "heat_capacity_weighted_anharmonic_linewidth_percent_of_frequency": 4.7, "cubic_forces_at_classical_thermal_displacements_percent_of_harmonic": 24, "four_phonon_percent_of_heat_carrying_phonons_scattering": 8, "tunnelling_percent_of_conductivity": 21}, "structure": {"cell": {"a": 10.362, "c": 11.957}, "sites": [["Ba", "18e", 0.3686, 0, 0.25], ["La", "6a", 0, 0, 0.25], ["Ir", "6b", 0, 0, 0], ["O", "36f", 0.0203, 0.174, 0.3932]], "relaxed_in": "r²SCAN", "starting_structure": "a guess, made by putting other elements into another crystal's structure, and relaxing or resizing it with learned potentials"}, "ground_state": {"method": "r²SCAN", "program": "dft", "energy_above_hull_meV_per_atom": 0, "magnetic_order": "none"}, "notes_on_the_results": {"notes": ["The conductivity would be 8% higher without four-phonon scattering, and unchanged in the relaxation-time approximation.", "Our own correction for the longest sound waves, which phono3py's mesh samples poorly, gives 10% of the conductivity.", "The grains' walls are taken to scatter every phonon. The conductivity in grains includes 0.46 W/(m K) of tunnelling, which was calculated again with the walls' scattering added to the modes' widths. The values by axis within one grain include tunnelling.", "Tunnelling isn't calculated again for the mean values without four-phonon scattering and with one isotope of each element, but is held at 0.46 W/(m K).", "By the fitted force constants, the lowest optical mode at Γ is 76 cm⁻¹, moving the atoms mostly perpendicular to c, with 56% of its kinetic energy on Ba and 39% on La; and the lowest mode of the waves that double the cell, at q = (1/2, 0, 1/2), is 52 cm⁻¹, moving the atoms mostly perpendicular to c, with 55% of its kinetic energy on Ba, 20% on La and 16% on Ir. A mode can be low because its atoms are heavy, so these shares needn't show which atom is held most loosely.", "At 600 K its phonons are strongly damped. Heat then also shifts their frequencies, which is left out, and can change the value by a third or more.", "A separate calculation of its harmonic spectrum, by frozen waves, found no imaginary mode at its own wavevectors."]}, "run_times": {"this_property": ["Drawing of randomly displaced supercells: 2 s on 4 vCPUs (AMD EPYC).", "r²SCAN single point, 68 runs: from 12 s (66 atoms, 6 k-points) to 69 s (110 atoms, 12 k-points) on 16 vCPUs (AMD EPYC), summing to 30 min.", "r²SCAN DFPT permittivity and Born charges with their ground state (22 atoms, 54 k-points, further k-points of its own for the field's response): 24 s on 16 vCPUs (AMD EPYC).", "phono3py and FourPhonon, phonon Boltzmann transport with three-phonon scattering and randomly sampled four-phonon processes, after a fit of force constants to given forces (22 atoms, 375 three-phonon q-points): 5.7 min on 16 vCPUs (AMD EPYC).", "Together these used 9.7 vCPU-hours."]}}